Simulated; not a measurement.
{"formula": "Sr3Ga2Si4", "space_group": "C2/m", "property": "electric field gradients and quadrupole couplings", "method": {"name": "r²SCAN", "program": "dft", "known_error": "In our tests on 74 crystals, 83 quadrupole couplings of various elements lay typically 10% from the measured ones, and within 25% four times in five, though small ones can be far off."}, "notes": ["The gradients are for atoms at rest. Vzz is the tensor's principal value of largest size. A coupling is the size of eQVzz/h, for the isotope's tabulated quadrupole moment Q (Stone, IAEA, INDC(NDS)-0833, 2021). A site's number counts its element's sites in the structure's order."], "caution": "Some of these results are doubtful; see the notes after them.", "structure": {"cell": {"a": 12.399, "b": 4.102, "c": 8.802, "beta": 108.84}, "sites": [["Sr", "2a", 0, 0, 0], ["Sr", "4i", 0.3937, 0, 0.3175], ["Ga", "4i", 0.2984, 0, 0.6663], ["Si", "4i", 0.1133, 0, 0.3925], ["Si", "4i", 0.2831, 0, 0.9494]], "relaxed_in": "r²SCAN", "starting_structure": "a calculated one from the Alexandria database"}, "values": {"sites": {"Sr1": {"Vzz_1e21_V_per_m2": 1.37, "asymmetry": 0.84, "isotope": "87Sr", "quadrupole_coupling_size_MHz": 10.1, "highest_NQR_line_MHz": 1.58}, "Sr2": {"Vzz_1e21_V_per_m2": -3.23, "asymmetry": 0.78, "isotope": "87Sr", "quadrupole_coupling_size_MHz": 23.8, "highest_NQR_line_MHz": 3.77}, "Ga": {"Vzz_1e21_V_per_m2": 6.27, "asymmetry": 0.99, "isotope": "69Ga", "quadrupole_coupling_size_MHz": 25.9, "highest_NQR_line_MHz": 14.9}, "Si1": {"Vzz_1e21_V_per_m2": 1.1, "asymmetry": 0.87}, "Si2": {"Vzz_1e21_V_per_m2": -3.78, "asymmetry": 0.49}}}, "ground_state": {"method": "r²SCAN", "program": "dft", "energy_above_hull_meV_per_atom": 76, "magnetic_order": "none"}, "notes_on_the_results": {"notes": ["By Löwdin's projections, Ga's p orbital along the axis of Vzz holds 0.63 electrons, and the two across it 0.74 each on average. These counts move charge from anions to cations, so they compare only between sites with like neighbours, and to about 0.03 electron. In our tests an imbalance of under 0.2 electron followed the gradient poorly.", "At Sr1, Sr2, Si1 and Si2, a coarser mesh of k-points may change the gradient by up to a quarter, or by 0.04 × 10²¹ V/m² where it is small.", "Where the asymmetry is near 1, Vzz's sign and axis say little."]}, "run_times": {"this_property": ["r²SCAN single point with electric field gradients, 2 runs (9 atoms): 12 s (972 k-points) and 18 s (1,920 k-points) on 16 vCPUs (AMD EPYC).", "r²SCAN single point (9 atoms, 480 k-points): 11 s on 16 vCPUs (AMD EPYC).", "Together these used 11 vCPU-minutes."]}}